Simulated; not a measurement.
{"formula": "MgCuSi2P4", "space_group": "I-4", "property": "Bader charges", "method": {"name": "r²SCAN, with Bader's analysis of the density", "program": "our DFT code", "known_error": "In our tests on over 100 crystals, our DFT code's and VASP's mean charges of an element differed by 0.01 e in the median, and by about 0.3 e at most, in perchlorates, where our DFT code's match a calculation with all the electrons."}, "notes": ["A Bader charge is not an oxidation state: in a salt it's usually smaller, and in an alloy it also counts how the atoms share the space.", "Our own script averages the atoms' charges, and gives any maximum of the density on a bond between two like atoms of a non-metal or metalloid to those atoms.", "Electrons between the atoms, as in an electride, count as an atom's unless the density has a maximum there."], "caution": "The crystal's structure or ground state is in some doubt; see the notes after the results.", "values": {"mean_charges_e": {"Mg": 1.61, "Cu": 0.35, "Si": 2.07, "P": -1.52}, "mean_basin_volumes_Å3": {"Mg": 6.5, "Cu": 14.6, "Si": 9.1, "P": 28.8}}, "structure": {"cell": {"a": 5.536, "c": 10.073}, "sites": [["Mg", "2a", 0, 0, 0], ["Cu", "2c", 0, 0.5, 0.25], ["Si", "2b", 0, 0, 0.5], ["Si", "2d", 0, 0.5, 0.75], ["P", "8g", 0.2267, 0.2343, 0.634]], "relaxed_in": "r²SCAN", "starting_structure": "a calculated one from the Open Quantum Materials Database"}, "ground_state": {"method": "r²SCAN", "program": "our DFT code", "energy_above_hull_meV_per_atom": 86, "magnetic_order": "ferromagnetic", "kind_of_order_is_decided_in_this_method": false}, "notes_on_the_results": {"notes": ["The remaining notes are on the crystal's structure and ground state.", "The magnetic order is undecided, since the lowest states are too close to rank with confidence. DFT often gives a metal weak moments that the real one lacks, so this one's may not be real."]}, "run_times": {"this_property": ["Our DFT code, r²SCAN single point with Bader charges (8 atoms, 600 k-points, spin-polarised): 67 s on 16 vCPUs (Intel Xeon)."]}}